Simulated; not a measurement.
{"formula": "La2CoNi3", "space_group": "R-3m", "property": "plasma frequency and Fermi velocity", "method": {"name": "r²SCAN", "program": "The DFT code and BoltzTraP2 26.3.1", "known_error": "In our tests on 28 metals, its plasma frequencies missed the measured ones by 13% in the median and were mostly too high, most of all in the magnets Fe and FeSn, at 1.7 and 2.6 times the measured."}, "notes": ["BoltzTraP2 interpolated the bands from 775 irreducible k-points. The sums over the Fermi surface are at 300 K, without spin–orbit coupling, averaged over magnetic domains. The plasma frequency is Drude's, unscreened. All electrons are taken to have one mean free path λ, which isn't calculated. Correlations that make electrons heavier are left out.", "These are the figures of the magnetic order that is given, and can change much with that order.", "The remaining notes are on the crystal's structure and ground state.", "r²SCAN puts the magnetic metals Cr, Fe and Co too low in energy beside many of their compounds, so one that has been made can seem unstable, most of all where that element is among its competing phases.", "r²SCAN can give a metal moments that are too large, or that the real one lacks, and can choose the wrong order."], "caution": "The crystal's structure or ground state is in some doubt; see the notes after the results.", "values": {"plasma_frequency_eV": 2.82, "rms_fermi_velocity_1e5_m_per_s": 2.79, "resistivity_times_mean_free_path_1e-16_ohm_m2": 18.6, "lowest_plasma_frequency_eV": 2.79, "highest_plasma_frequency_eV": 2.87, "resistivity_times_mean_free_path_along_best_axis_1e-16_ohm_m2": 17.7, "resistivity_times_mean_free_path_along_worst_axis_1e-16_ohm_m2": 19.1}, "structure": {"cell": {"a": 5.16, "c": 12.732}, "sites": [["La", "6c", 0, 0, 0.3756], ["Ni", "9d", 0.5, 0, 0.5], ["Co", "3a", 0, 0, 0]], "relaxed_in": "r²SCAN", "starting_structure": "a guess, made by putting other elements into a known structure and scaling its cell"}, "ground_state": {"method": "r²SCAN", "program": "dft", "energy_above_hull_meV_per_atom": 82, "magnetic_order": "antiferromagnetic"}, "notes_on_the_results": {"notes": ["The plasma frequency is 2.79 eV in the ab plane and 2.87 along c, with a root mean square of 2.82. On their own k-mesh, these sums have 0.64 states per eV and atom at the Fermi level.", "The resistivity times λ is 19.1 × 10⁻¹⁶ Ω m² in the ab plane and 17.7 along c, with a harmonic mean of 18.6.", "The remaining notes are on the crystal's structure and ground state.", "In its magnetic order, a distortion strains the crystal by up to 1.4% and shifts atoms by up to 0.01 Å, which is averaged out in the structure that is given."]}, "run_times": {"this_property": ["r²SCAN single point with band energies, 6 runs (12 atoms, 512 k-points, spin-polarised): from 58 s (bands at 115 k-points) to 95 s (bands at 323 k-points) on 16 vCPUs (AMD EPYC), summing to 8.1 min.", "BoltzTraP2, band interpolation and Boltzmann transport, 3 runs (12 atoms, 18 bands): from 5 s (323 irreducible k-points) to 7 s (775 irreducible k-points) on 4 vCPUs (Intel Xeon), summing to 18 s.", "Together these used 2.2 vCPU-hours."]}}